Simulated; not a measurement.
{"formula": "SmPtP", "space_group": "P-6m2", "property": "orbital make-up of the electronic states", "method": {"name": "r²SCAN, with Löwdin's projections of the states", "program": "our DFT code", "known_error": "In our tests on 61 crystals, our DFT code and VASP agreed within 0.05 eV on a centre and 1 point on a share nine times in ten, but another choice of orbitals often changes a share by 10 to 60% of itself, and typically moves a centre by 0.1 eV, or by 0.3 for an early metal's d and 0.7 for a metal's p."}, "notes": ["Our DFT code projects the states on free atoms' orbitals, made orthogonal by Löwdin's method, and our own script averages over energy, so counts and shares are approximate.", "A shell's centre is the mean energy of the middle 80% of its filled states, over all its element's atoms, and its marks are the means around their 10% and 90% points. Its count includes its share of the bonds, so a formally empty shell has one too.", "Energies are from the Fermi level, and states are counted down to −12 eV, or −17 for Sm 5d and P 3p. A shell may have gaps between its marks, so its centre is a mean and needn't be a level. Weight in a distant band can pull a mark far out, and the centre too.", "Densities of states are of both spins, and are converged to about 5%, except beside narrow peaks and in dips. Those at the Fermi level are averaged over about 0.1 eV, so beside a steep edge they take in its tail.", "The rest of the states lies in shells that aren't named, such as most elements' outer s, or in no orbital, as between the atoms. Most metals' empty p shells aren't projected on, so their neighbours' counts and shares take in part of that weight.", "The d shell of Sm is wide enough to take in part of the neighbours' states, so its weight in the filled states and at the Fermi level can be too high.", "These states are calculated without spin–orbit coupling, which would split Pt 5d.", "The remaining notes are on the crystal's structure and ground state.", "Sm is calculated as trivalent, with its 4f electrons held in the core, so their moment and levels are left out. Its PAW file is pslibrary's, regenerated with an added f projector that was set by agreement with VASP.", "The ground state's values with spin–orbit coupling are our DFT code's without it, plus the changes that VASP finds in r²SCAN, since our DFT code can't add it with our PAW files that hold 4f electrons in the core."], "structure": {"cell": {"a": 4.141, "c": 3.998}, "sites": [["Sm", "1a", 0, 0, 0], ["Pt", "1d", "1/3", "2/3", 0.5], ["P", "1f", "2/3", "1/3", 0.5]], "relaxed_in": "r²SCAN", "starting_structure": "a calculated one from the Materials Project"}, "values": {"filled_shells": {"Sm 5d": {"electrons_per_atom": 2.1, "centre_eV": -3.1, "lower_mark_eV": null, "upper_mark_eV": -0.4}, "Pt 5d": {"electrons_per_atom": 9.0, "centre_eV": -3.89, "lower_mark_eV": -5.9, "upper_mark_eV": -1.7}, "P 3p": {"electrons_per_atom": 3.8, "centre_eV": -3.96, "lower_mark_eV": -6.5, "upper_mark_eV": -1.0}}, "states_at_the_fermi_level_per_eV_per_atom": 0.43, "mean_states_per_eV_per_atom_in_ranges_from_the_fermi_level": {"−1.5 to 0 eV": 0.56, "−0.3 to 0 eV": 0.42, "0 to 0.3 eV": 0.35, "0 to 1.5 eV": 0.4}, "shares_at_the_fermi_level_percent": {"Sm 5d": 54, "P 3p": 15, "Pt 5d": 14, "the rest": 17}, "states_at_the_fermi_level_per_eV_per_atom_of_its_element": {"Sm 5d": 0.7, "Pt 5d": 0.18, "P 3p": 0.19}}, "ground_state": {"method": "r²SCAN", "program": "our DFT code", "energy_above_hull_meV_per_atom": 0, "magnetic_order_without_4f_moments": "none"}, "notes_on_the_results": {"notes": ["Part of Sm 5d lies far down, among the s bands, which pull its lower mark down to −8.4 eV, so that isn't given as a value.", "Within 1.5 eV of the Fermi level the density of states, per eV and atom and averaged over about 0.1 eV, is highest (1.00) at −1.40 eV. It stays above half of that from −2.93 to −0.78 eV, which reaches beyond those 1.5 eV. Within 1.5 eV of the Fermi level it is lowest (0.28) at +0.40 eV."]}, "run_times": {"this_property": ["Our DFT code, r²SCAN single point with density of states (3 atoms, 900 k-points, 5,508-point k-mesh for the density of states): 25 s on 4 vCPUs (AMD EPYC)."]}}